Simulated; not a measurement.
{"formula": "MnScO3", "space_group": "P2_1/c", "property": "relaxed structure and formation energy", "method": {"name": "r²SCAN+U (U = 1.7 eV on Mn)", "program": "dft", "known_error": "On oxides and halides with a U in our tests, it missed measured formation enthalpies by 0.03 eV per atom and volumes by 1% on average. Its competing phases and elements may have used one too. Put on one zero, their energies agreed within 0.13 meV per atom in nine of ten, but about one magnetic run in fifty ended in another state."}, "notes": ["A learned potential took the relaxation's first steps, and DFT finished it. No distortion of lower symmetry was looked for, except any that an order of spins or orbitals brings, so the crystal may be unstable against one.", "The hull is built from a list of measured and predicted phases of these elements, in the same method. Most of those were relaxed by a learned potential and then loosely by DFT, which in a few left the potential's cell as it was.", "The energies of the metals with a U, and of O₂, F₂ and Cl₂, each have a shift that is fitted to measured formation enthalpies.", "A label such as Mn1 counts that element's sites, in the structure's order.", "The formation energy is relative to Mn's fitted energy, hcp Sc (ferromagnetic in r²SCAN, unlike the real metal; the moments lower that metal by about 40 meV per Sc atom) and O₂'s fitted energy.", "A real form can lie above another if it is made at high pressure or temperature. DFT can also misrank two forms, as r²SCAN puts rutile above anatase, and hcp Co above bcc.", "In our tests on oxides, the gap in r²SCAN with a U missed measured ones by 0.5 eV on average, and was about as often too wide as too narrow.", "r²SCAN+U can choose the wrong magnetic order, or give one to a crystal that really has none."], "caution": "Some of these results are doubtful; see the notes after them.", "values": {"formation_energy_eV_per_atom": -2.947, "energy_above_hull_meV_per_atom": 51, "band_gap_eV": 1.02, "gap_is_direct": false, "least_direct_gap_eV": 1.08, "density_g_per_cm3": 4.66, "volume_Å3_per_atom": 10.54, "magnetic_order": "ferromagnetic", "kind_of_order_is_decided_in_this_method": false, "net_moment_μB_per_formula_unit": 4.0, "dimensions_of_bonding": 3, "is_polar": false, "nearest_neighbours_Å": {"Mn–O": 1.89, "Sc–O": 2.05}, "neighbours": {"Mn1": "6 O (2 at 1.89, 2 at 1.94 and 2 at 2.35 Å) [MnO₆ octahedron, uneven bonds, angles 81 to 99°]", "Mn2": "6 O (2 at 1.91, 2 at 1.97 and 2 at 2.17 Å) [MnO₆ octahedron, uneven bonds, angles 85 to 95°]", "Sc": "7 O at 2.05 to 2.52 Å [2 more O at 3.22 to 3.27 Å]", "O1": "2 Mn at 1.94 and 1.97 Å and 3 Sc (1 at 2.16, 1 at 2.43 and 1 at 2.52 Å)", "O2": "2 Mn at 1.89 and 2.17 Å and 2 Sc at 2.07 and 2.21 Å", "O3": "2 Mn at 1.91 and 2.35 Å and 2 Sc at 2.05 and 2.12 Å"}, "shortest_distances_of_other_pairs_Å": {"Mn–Sc": 2.91, "Sc–Sc": 3.52, "Mn–Mn": 3.69}, "lowest_mixture_of_other_formulas": [{"formula": "Mn2O3", "space_group": "Pbca", "share_of_atoms": 0.5, "formation_energy_eV_per_atom": -2.018, "structure_is_from": "the Materials Project"}, {"formula": "Sc2O3", "space_group": "Ia-3", "share_of_atoms": 0.5, "formation_energy_eV_per_atom": -3.946, "structure_is_from": "the Materials Project"}], "energy_above_that_mixture_meV_per_atom": 35}, "measured": ["The measured magnetic order is antiferromagnetic, down to 2 K, by heat capacity and magnetisation (Yu et al., arXiv:1403.4807, 2014).", "The measured Néel temperature is about 51 K, by heat capacity and magnetisation (Yu et al., arXiv:1403.4807, 2014).", "The measured Weiss temperature is about −100 K, from the magnetic susceptibility (Yu et al., arXiv:1403.4807, 2014).", "A real order can be non-collinear, or repeat over a longer distance than any of the few arrangements that are calculated.", "Measured on ScMnO3 (hexagonal, LuMnO3 type, P63cm): density 4.48 g/cm³ (X-ray)."], "structure": {"cell": {"a": 5.058, "b": 5.372, "c": 8.958, "beta": 120.02}, "sites": [["Mn", "2a", 0, 0, 0], ["Mn", "2d", 0.5, 0, 0.5], ["Sc", "4e", 0.205, 0.0726, 0.73], ["O", "4e", 0.1299, 0.1879, 0.4485], ["O", "4e", 0.197, 0.6804, 0.4016], ["O", "4e", 0.4239, 0.0758, 0.2732]], "relaxed_in": "r²SCAN+U (U = 1.7 eV on Mn)", "before_relaxation": {"source": "a calculated one from the Materials Project", "space_group": "P2_1/c", "cell": {"a": 5.117, "b": 5.423, "c": 9.099, "beta": 119.96}, "sites": [["Mn", "2a", 0, 0, 0], ["Mn", "2d", 0.5, 0, 0.5], ["Sc", "4e", 0.2056, 0.0706, 0.7304], ["O", "4e", 0.1283, 0.1874, 0.4471], ["O", "4e", 0.1953, 0.6813, 0.4002], ["O", "4e", 0.4252, 0.0776, 0.2731]]}}, "notes_on_the_results": {"notes": ["Through its 6 O, Mn1 shares faces with 2 Sc, edges with 2 Sc, and corners with 6 Mn (Mn–O–Mn 130 to 142°) and 4 Sc. Through its 6 O, Mn2 shares edges with 6 Sc, and corners with 6 Mn (Mn–O–Mn 130 to 142°) and 2 Sc. Through its 7 O, Sc shares a face with 1 Mn, edges with 4 Mn and 3 Sc, and corners with 3 Mn and 4 Sc.", "The crystal lies 51 meV per atom above another structure of this formula, one from the Materials Project in space group P6_3cm. That structure has a formation energy of −2.998 eV per atom and 11.1 Å³ per atom, and is listed with 30 atoms in its primitive cell. On its own mesh of k-points, that structure's gap is 1.3 eV in r²SCAN+U (a full calculation may find another magnetic order, and a gap that differs by about 1 eV). The Materials Project or the COD lists a sample in that space group.", "The relaxed crystal is itself among the listed phases, one from the Materials Project, and the Materials Project or the COD lists a sample in its space group.", "The magnetic order is undecided, since the lowest states are too close to rank with confidence.", "The gap depends on the order: in r²SCAN+U and on the same k-points, another state, with opposed spins and no net moment, has a gap that is 0.35 eV wider.", "Occupations of the d shells' natural orbitals, out of 1 for each spin, with U = 1.7 eV on Mn: Mn1, majority 1.00, 0.99 × 2, 0.97, 0.50 and minority 0.25, 0.13, 0.10, 0.07, 0.06; Mn2, majority 1.00, 0.99 × 2, 0.96, 0.48 and minority 0.25, 0.15, 0.09, 0.08, 0.06.", "The electrons with a U may settle in several states, and this is the lowest that a search found in this cell.", "The band gap is indirect, from the zone-boundary point k = (0.5, 0, 0) to the zone-boundary point k = (0.5, 0.5, 0). Both edges of the gap belong to the majority spin. The least direct gap within one spin lies at a point near k = (0.42, 0.4, −0.86). Here k is in the reciprocal axes of the conventional cell."]}, "run_times": {"relaxation_and_ground_state": ["r²SCAN+U single point, 9 runs (20 atoms, spin-polarised): from 12 s (24 k-points, light settings) to 24 s (64 k-points, light settings) on 4 vCPUs (AMD EPYC), summing to 2.7 min.", "r²SCAN+U single point, 23 runs (spin-polarised): from 8 s (20 atoms, 48 k-points, light settings) to 76 s (40 atoms, 100 k-points) on 16 vCPUs (AMD EPYC), summing to 7.8 min.", "r²SCAN+U search for the lowest filling of the orbitals, 2 runs (20 atoms, 12 k-points, spin-polarised, light settings): 11 to 57 s each on 4 vCPUs (AMD EPYC).", "r²SCAN+U relaxation, 6 runs (spin-polarised): from 16 s (20 atoms, 48 k-points, 7 steps) to 38 s (40 atoms, 3×3×3 k-mesh, 7 steps) on 16 vCPUs (AMD EPYC), summing to 2.5 min.", "r²SCAN+U single point with band energies, 2 runs (20 atoms, 200 k-points, spin-polarised): 24 s (bands at 52 k-points) and 28 s (bands at 102 k-points) on 16 vCPUs (AMD EPYC).", "Together these used 3.3 vCPU-hours."]}}